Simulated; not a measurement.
{"formula": "La3Mg2Au3Sn", "space_group": "Amm2", "property": "surface energy and work function", "of": {"face": "(0 1 0)", "terminations": ["Au, with La at 0.40 Å beneath it as cut", "Mg, with LaAuSn at 1.58 Å beneath it as cut"]}, "method": {"name": "r²SCAN on a slab", "program": "dft", "known_error": "In our r²SCAN tests, work functions were 0.2 eV too low on average and up to 0.7 (37 faces of 16 crystals), and five elements' mean surface energies within 21% of measurement; compounds' are untested."}, "notes": ["The surface stress is rough: in our test on one face of a metal, it went from 0.8 to 1.9 N/m with the mesh and the thickness.", "The slab's two sides differ, so its energy and stress are their means, and any pair of numbers is in the order of the terminations.", "The slab is bare and stoichiometric. A learned potential (PET-OMat) chose its cut and starting positions, from which r²SCAN relaxed it, with its middle held. A reconstruction may have been missed, and no other thickness was tried.", "The values leave out spin–orbit coupling."], "structure": {"cell": {"a": 4.36, "b": 13.253, "c": 7.892}, "sites": [["La", "2a", 0, 0, 0], ["La", "4d", 0, 0.2023, 0.3694], ["Mg", "4e", 0.5, 0.119, 0.6966], ["Au", "2a", 0, 0, 0.6049], ["Au", "4e", 0.5, 0.1722, 0.0642], ["Sn", "2b", 0.5, 0, 0.3395]], "relaxed_in": "r²SCAN", "starting_structure": "a guess, made by putting other elements into another crystal's structure, and relaxing or resizing it with learned potentials", "slab": {"atoms": 18, "thickness_A": 13.3, "surface_cell": {"a": 4.36, "b": 7.89, "gamma": 90.0}}}, "values": {"mean_surface_energy_J_per_m2": 1.01, "work_function_eV": [3.32, 3.43], "mean_tensile_surface_stress_averaged_over_directions_N_per_m": 0.9, "outer_atoms_move_out_from_slab_middle_A": [{"Au": -0.24}, {"Mg": -0.14}]}, "ground_state": {"method": "r²SCAN", "program": "dft", "energy_above_hull_meV_per_atom": 0, "magnetic_order": "none"}, "notes_on_the_results": {"notes": ["The cut breaks 11.6 La–Mg (3.50 to 3.56 Å), 8.7 La–Au (3.20 to 3.26 Å), 5.8 La–Sn (3.46 Å), 5.8 Mg–Au (2.96 to 2.99 Å), 2.9 Au–Sn (3.15 Å) and 2.9 La–La (3.96 Å) bonds per nm², for the two new faces together.", "Another cut of this face gives 1.04 J/m², as the mean of its two sides."]}, "run_times": {"this_property": ["The learned potential PET-OMat, first guess at the structure, which DFT may not use (9 atoms): 14 s on 4 vCPUs (AMD EPYC).", "The learned potential PET-OMat, screening and relaxations of candidate slabs, 4 runs (at most 112 atoms): from 38 s (1 face) to 2.9 min (12 faces) on 16 vCPUs, summing to 5.5 min.", "r²SCAN relaxation in a fixed cell, 6 runs (cell with vacuum): from 24 s (18 atoms, 45 k-points, 5 steps) to 82 s (36 atoms, 27 k-points, 5 steps) on 16 vCPUs (AMD EPYC), summing to 5.0 min.", "r²SCAN single point, 11 runs: from 25 s (9 atoms, 1,105 k-points) to 3.6 min (36 atoms, 52 k-points, cell with vacuum) on 16 vCPUs, summing to 15 min.", "Together these used 6.9 vCPU-hours.", "These runs were for 6 cuts of its faces together."]}}